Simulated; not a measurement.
{"property": "migration barrier of a dopant or an impurity", "host": "Si2N2O", "host_structure": "orthorhombic", "guest": "Ge", "defect": "interstitial Ge", "charge": 0, "unpaired_electrons": 0, "choice_of_charge": "A rough first look in r²SCAN tried the charges +4, +2 and 0, and set aside +4, for which it had no lowest form that held its carriers. This one was taken as the lowest of the rest over part of the gap. It needn't be the stable one at a given Fermi level.", "definition": "The highest point of the lowest path that was found on which the guest can travel without end in at least one direction, counted from the defect's lowest form (a form is a relaxed local minimum), at a fixed charge and spin. As for diffusion in equilibrium, the path needn't pass through that form, though a guest that starts there has to get out of it first. The guest may take a host atom's site while that atom stays beside it (within 3.3 Å for the lowest form, unless the path has a lower one, and about 4.7 Å on the way, or 0.3 Å more in the larger cell). It leaves out the energy to form the defect, and any trapping at others.", "method": "Plane-wave PAW DFT in our DFT code, on the host's r²SCAN lattice, with the supercell fixed and all atoms free. Forms were relaxed from many starts and joined by climbing-image elastic bands, in r²SCAN at 420 eV, in 80 sites with one mean-value k-point. The search then went on from its low forms and hops in 240 sites with the Γ point. In all it took 159 relaxations and 115 bands in r²SCAN. r²SCAN's barrier is from single points on the deciding structures, at 520 eV with one mean-value k-point. HSE06's adds to each of those the change from r²SCAN to HSE06 in the 80-site cell, where both relaxed the forms and the bands. HSE06 had no search of its own. The barrier has no spin polarisation. Single points at 420 eV, with the searches' k-points, then tested the lowest form and the highest saddle against r²SCAN's triplet and, if that lay under 2.5 eV above, against a start with opposite spins. Warnings about magnetism can come from those. There is no zero-point, thermal, spin–orbit or added dispersion term.", "known_errors": "Against measured barriers of interstitials, r²SCAN missed 13 in covalent semiconductors, mostly silicon, by 0.11 eV on average (at worst 0.75 too low); 5 of H, Li and He in TiO₂, SnO₂ and In₂O₃ by 0.42 eV on average (at worst 1.15 too low); and 10 loosely measured ones, most in nitrides, by 0.43 eV on average (at worst 1.15 too low). HSE06 did about as well. None was of a halogen or in HfO₂, ZrO₂ or Al₂O₃, and a measured barrier can include trapping or be along a harder direction. The search can miss a lower form or path. A second one, with other random starts and twice the effort, moved 3 of 97 barriers by over 0.1 eV. VASP, on the same structures, came within 0.02 eV of 18 r²SCAN barriers of closed-shell defects in hosts with a gap, on average, and 0.11 at worst.", "migration_barrier_eV": {"r2SCAN": 0.88, "HSE06": 0.81}, "r2SCAN_barrier_is_for_travel": "along [0 0 1]", "directions": {"about": "These are r²SCAN's as relaxed, and those by extent count from form A. Directions and planes are in the conventional cell, and stand for their equivalents, which together may span more dimensions than one path does. All but the lowest had a lighter search, and so are upper bounds.", "r2SCAN_barriers_by_extent_of_travel_eV": {"along [0 0 1]": 0.88, "within the (1 0 0) plane": 3.77}}, "path": {"about": "Structures and energies here are r²SCAN's as relaxed, before the final single points, and energies count from form A. A letter stands for all of a form's copies by symmetry, and a hop may be taken either way. Up to five of the lowest forms are listed, with those on the path. Other atoms than those named may lie well off their sites.", "forms": {"A": {"r2SCAN_energy_eV": 0.0, "is": "Ge between the sites. Nearest to the guest are 3 N at 2.32 to 2.65 Å, 1 O at 2.42 Å, 1 Si at 2.51 Å and 1 Si at 2.75 Å."}, "B": {"r2SCAN_energy_eV": 0.29, "is": "Ge between the sites. Nearest to the guest are 2 N at 2.32 to 2.37 Å, 1 O at 2.49 Å, 4 Si at 2.66 to 2.88 Å, 1 O at 2.79 Å and 1 N at 2.87 Å."}, "C": {"r2SCAN_energy_eV": 0.46, "is": "Ge between the sites. Nearest to the guest are 2 O at 2.22 to 2.35 Å, 1 Si at 2.49 Å and 1 N at 2.65 Å."}, "D": {"r2SCAN_energy_eV": 0.67, "is": "Ge between the sites. Nearest to the guest are 1 O at 1.88 Å and 1 Si at 2.33 Å."}, "E": {"r2SCAN_energy_eV": 0.89, "is": "Ge between the sites. Nearest to the guest are 1 O at 1.85 Å."}}, "hops": [{"hop": 1, "between": ["C", "A"], "largest_moves": "Ge by 0.9 Å", "r2SCAN_energies_along_it_eV": [0.46, 0.56, 0.7, 0.21, 0.0]}, {"hop": 2, "between": ["B", "C"], "largest_moves": "Ge by 1.0 Å", "r2SCAN_energies_along_it_eV": [0.29, 0.38, 0.79, 0.57, 0.46]}, {"hop": 3, "between": ["B", "A"], "largest_moves": "Ge by 2.5 Å", "r2SCAN_energies_along_it_eV": [0.29, 0.42, 0.78, 0.88, 0.62, 0.12, 0.0], "is_the_highest": true}], "a_sequence_of_hops_that_repeats": [1, 2, 3], "at_the_highest_saddle": "Nearest to the guest are 1 O at 2.14 Å, 2 N at 2.54 Å and 1 O at 2.56 Å.", "in_HSE06": "Its value is from another path than this one, which comes close in r²SCAN."}, "r2SCAN_as_relaxed_by_sites_in_the_supercell_eV": {"80": 0.89, "240": 0.88, "80, for the larger cell's form and saddle": 0.89}, "structures": {"about": "The cells are the host's r²SCAN ones. The atoms are those within 4.5 Å of the guest, in Å from it, as r²SCAN relaxed them. The saddle needn't lie beside the lowest form.", "space_group": "Cmc2_1 (36)", "conventional_cell_ang": [[8.884, 0.0, 0.0], [0.0, 5.501, 0.0], [0.0, 0.0, 4.856]], "supercell_ang": [[8.884, 11.003, 0.0], [8.884, -11.003, 0.0], [8.884, 0.0, -14.568]], "lowest_form": ["Ge 0.00 0.00 0.00", "N -1.73 -1.54 -0.15", "O 0.25 2.40 0.25", "N -2.16 1.20 -0.15", "Si -1.12 -1.25 -1.87", "N 2.16 -1.51 -0.25", "Si -2.66 -0.30 0.63", "Si -1.34 2.54 0.61", "O 0.37 -1.35 -2.61", "N 2.70 1.24 -0.19", "Si 1.87 -1.42 -1.98", "O 0.25 -1.07 2.92", "Si 3.10 -0.27 0.56", "Si 1.85 2.53 0.57", "N -2.31 -0.15 2.31", "O 0.24 -3.32 0.32", "Si -1.33 -3.04 0.61", "N -2.21 -0.12 -2.62", "Si -2.57 1.37 -1.85", "N 2.75 -0.14 2.24", "Si 1.82 -3.03 0.55", "Si -1.33 -1.38 3.06", "Si 1.83 -1.37 3.02", "N 2.80 -0.12 -2.63", "N -1.68 2.62 2.28", "Si 3.13 1.39 -1.87", "N -1.68 -2.88 2.28", "N -1.66 2.63 -2.59", "N 2.19 2.63 2.25", "N -1.66 -2.83 -2.57", "N 2.20 -2.86 2.22", "Si -2.63 1.38 3.04", "O -4.21 -0.57 0.33", "N 2.20 2.63 -2.61", "N -1.76 4.00 -0.18"], "highest_saddle": ["Ge 0.00 0.00 0.00", "O 0.00 1.48 1.55", "N 2.41 0.44 0.66", "N -2.41 0.44 0.66", "O 0.00 -2.13 -1.42", "Si 1.62 1.75 1.49", "Si -1.62 1.75 1.49", "Si -1.59 -2.25 -1.03", "Si 1.59 -2.25 -1.03", "Si 2.85 0.59 -1.02", "Si -2.85 0.59 -1.02", "N 2.45 -0.93 -1.76", "N -2.45 -0.93 -1.76", "N 2.02 -2.39 0.63", "N -2.02 -2.39 0.63", "N -2.07 1.88 -1.82", "N 2.07 1.88 -1.82", "Si 2.84 -1.09 1.42", "Si -2.84 -1.09 1.42", "N 1.94 3.20 0.66", "N -1.95 3.21 0.66", "Si 1.57 3.32 -1.02", "Si -1.58 3.32 -1.02", "O 0.00 3.62 -1.27", "O 0.00 1.36 -3.64", "N 2.48 -0.93 3.09", "N -2.49 -0.93 3.09", "O 0.00 -1.86 3.63", "Si 1.58 1.69 -3.45", "Si -1.58 1.69 -3.45", "N 2.05 1.86 3.13", "N -2.05 1.86 3.13", "O 0.00 -4.15 1.17", "Si 1.58 -3.85 1.42", "Si -1.58 -3.85 1.42"]}, "warnings_in_any_run_including_those_set_aside": {"cutoff_below_recommended": "The cutoff of 420 eV is below the recommended 500 eV.", "neb_end_point": "The first end point is at least 0.190 eV higher than another geometry on the same side of the energy maximum, so the barrier from this end point is underestimated.", "lost_moment": "An atom or the cell lost its initial magnetic moment."}, "run_times": ["a first look at one charge, with several r²SCAN relaxations side by side, in our DFT code (81 atoms): 132 s on 16 vCPUs (AMD EPYC).", "a stretch of the search, which is many r²SCAN relaxations and elastic bands, in our DFT code, 4 runs (81 to 241 atoms): 376 to 6,447 s each on 16 vCPUs (AMD EPYC).", "r²SCAN single point, in our DFT code, 2 runs (81 atoms): 15 to 18 s each on 16 vCPUs (AMD EPYC).", "r²SCAN single point, at the higher cutoff and on the finer mesh, in our DFT code, 5 runs (241 atoms): 43 to 65 s each on 16 vCPUs (AMD EPYC).", "relaxations in r²SCAN and then in HSE06, in our DFT code (81 atoms): 73 s on 16 vCPUs (AMD EPYC).", "elastic bands in r²SCAN and then in HSE06, with their ends' relaxations, in our DFT code, 4 runs (81 atoms): 345 to 640 s each on 16 vCPUs (AMD EPYC).", "HSE06 single point, in our DFT code (81 atoms): 38 s on 16 vCPUs (AMD EPYC).", "r²SCAN single points that test a closed shell against spin-polarised states, in our DFT code (241 atoms): 216 s on 16 vCPUs (AMD EPYC).", "r²SCAN and HSE06 single points that test a closed shell against spin-polarised states, in our DFT code, 2 runs (81 atoms): 260 to 283 s each on 16 vCPUs (AMD EPYC)."]}